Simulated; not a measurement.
{"formula": "ScRh4Si2", "space_group": "Pnma", "property": "Bader charges", "method": {"name": "r²SCAN, with Bader's analysis of the density", "program": "our DFT code", "known_error": "In our tests on over 100 crystals, our DFT code's and VASP's mean charges of an element differed by 0.01 e in the median, and by about 0.3 e at most, in perchlorates, where our DFT code's match a calculation with all the electrons."}, "notes": ["Sites are numbered by element in the order of the structure's list, and are given only where an element's atoms differ by 0.05 e or more.", "A Bader charge is not an oxidation state: in a salt it's usually smaller, and in an alloy it also counts how the atoms share the space.", "Our own script averages the atoms' charges, and gives any maximum of the density on a bond between two like atoms of a non-metal or metalloid to those atoms.", "Electrons between the atoms, as in an electride, count as an atom's unless the density has a maximum there."], "values": {"mean_charges_e": {"Sc": 1.67, "Rh": -0.84, "Si": 0.85}, "charges_of_unlike_sites_e": {"Rh1": -0.78, "Rh2": -0.82, "Rh3": -0.86, "Rh4": -0.91, "Si1": 0.88, "Si2": 0.82}, "mean_basin_volumes_Å3": {"Sc": 9.9, "Rh": 17.1, "Si": 10.1}}, "structure": {"cell": {"a": 11.007, "b": 4.031, "c": 8.866}, "sites": [["Sc", "4c", 0.1755, 0.25, 0.1429], ["Rh", "4c", 0.1579, 0.25, 0.4906], ["Rh", "4c", 0.2332, 0.25, 0.802], ["Rh", "4c", 0.439, 0.25, 0.171], ["Rh", "4c", 0.498, 0.25, 0.616], ["Si", "4c", 0.362, 0.25, 0.4127], ["Si", "4c", 0.4403, 0.25, 0.8816]], "relaxed_in": "r²SCAN", "starting_structure": "a calculated one from the Materials Cloud three-dimensional crystals database, as copied in the data set Massive Atomic Diversity"}, "ground_state": {"method": "r²SCAN", "program": "our DFT code", "energy_above_hull_meV_per_atom": 0, "magnetic_order": "none"}, "run_times": {"this_property": ["Our DFT code, r²SCAN single point with Bader charges (28 atoms, 216 k-points): 46 s on 16 vCPUs (AMD EPYC)."]}}